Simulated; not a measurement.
{"material": "amorphous SiO₂/largely crystalline HfO₂ with an oxide layer of 50% Bi and 50% Sn, at 3.6×10¹⁴ cations/cm²", "family": "thinner and thicker dipole layers between amorphous silica and largely crystalline hafnia", "design": {"dopant": "Bi", "codopant": "Sn", "share": 50, "cations": 4}, "added_cations_1e14_per_cm2": {"Bi": 1.81, "Sn": 1.81}, "method": "Learned potentials made this structure. NEP89 quenched the two films, and PET-MAD relaxed them, and then, with every mass set to 25 u, melted the middle of the stack at 5000 K, held it at 3200 K for 4.5 ps, cooled it to 1400 K in 9 ps and then to 100 K, and relaxed it. r²SCAN at 500 eV (PAW, Γ point, dipole correction) then relaxed it for up to 12 steps, towards 0.12 eV/Å. Atoms tagged 0 stayed where the potentials put them, and those tagged 2 moved as one body. The undoped stacks' and crystalline oxides' values were calculated beforehand in the DFT code, with the same PAW files. A threshold shift is the vacuum step of a blank, which is the same stack with a layer of HfO₂, less this stack's. The blank's layer has as many cations as this one. What HSE06 adds to the blank is taken from a blank with eight. No cell was tested for whether bonds still join the silica to the hafnia.", "check_against_measurements": "At this dose the method failed its check. With La, Al and Y, mean shifts from the blank were 0.165 V off, where predicting no shift gives 0.166, though the three came out in the measured order. From the stack with no layer, which wasn't the check's zero, they were 0.05 V off. The measured values were interpolated or scaled from other doses, and the other elements and quantities are unchecked at this one. No measured shift was compared for Bi. No measured shift was compared for Sn.", "limits": "There is no silicon channel, gate metal or fixed charge, and the layer was put at the interface by hand. The potentials have no explicit long-range electrostatics. PET-MAD's energies favour large dipoles more than r²SCAN's do, so it probably exaggerates differences between layers. The slab's free faces can set its gap. The melt's height is fixed by an assumed volume for each oxide, which the added thickness mostly repeats.", "note": "This is one small glass. Its step scatters from glass to glass by 0.6 to 1.2 V, depending on the layer, so only the mean of many is a prediction. A state's shares are as the DFT code divides it among the atoms, and another division would give other shares.", "zero_of_the_shifts": "The blank only adds HfO₂ to HfO₂, which should shift nothing, yet its vacuum step lies 0.21 ± 0.05 V from that of the stack with no layer, for an unknown cause. So the zero of these shifts is unsure by about that much, and those from the blank were mostly more negative than the measured ones. This layer's mean shift is negative from the blank and positive from the stack with no layer, so the calculation doesn't show which way it moves a threshold.", "threshold_shift_of_all_cells_V": {"mean": -0.192, "standard_error": 0.061, "cells": 123, "mean_from_the_stack_with_no_layer": 0.01}, "r2SCAN": {"vacuum_step_hafnia_less_silica_eV": -1.614, "slab_gap_eV": 3.969, "highest_filled_state_shares": {"O": 0.95, "Si": 0.0, "Hf": 0.05, "Bi": 0.0, "Sn": 0.0}, "lowest_empty_state_shares": {"O": 0.45, "Si": 0.01, "Hf": 0.36, "Bi": 0.16, "Sn": 0.03}, "threshold_shift_V": -0.703, "largest_force_left_eV_per_angstrom": 0.047, "dopants": {"Bi": {"effective_coordination_number": 2.99, "oxygen_bond_angstrom": 2.119, "share_of_its_oxygens_on_Si": 0.4, "share_of_its_oxygens_on_Hf": 0.4}, "Sn": {"effective_coordination_number": 5.2, "oxygen_bond_angstrom": 2.029, "share_of_its_oxygens_on_Si": 0.3, "share_of_its_oxygens_on_Hf": 0.8}}, "Si_O_Si_bridges": 45, "oxygens_on_one_Si": 6, "O_O_bonds": 0}, "structure_from_the_learned_potentials": {"cell_angstrom": [10.5, 10.5, 28.0], "elements": "O O Si O Si O O O O O Si Si O O O O O O O Si O O Si O O O O O Si O O O O Si O Si O Si O O Si O O O Si O O O Si O Si Si Si Si Si O O O O O O O O O Si Si Si Si O Si O Si Hf O O O Hf Hf O O O O O O Hf Hf O O O O O O O O O O O O O O O Hf Hf O O Hf Hf O O Hf Hf O O O Hf O O Hf Hf Hf O Hf O O O O O Hf O O Hf Hf O Hf O O O O Hf Hf O O Hf Hf O O O Bi Sn Bi O Sn O O O", "tags": "00010011011110000011101100110101000001010110010010111111110011111000000011221221212122212111122122222211211112222122112211212112221121111212111211111111111", "positions_angstrom": [[3.497, 2.172, 6.25], [4.709, 10.22, 8.577], [0.591, 2.062, 8.612], [7.35, 2.503, 9.351], [2.102, 1.363, 6.26], [1.678, 7.81, 5.152], [0.739, 2.308, 10.189], [8.109, 10.421, 15.506], [9.574, 1.588, 8.268], [8.705, 0.55, 10.522], [6.923, 4.005, 9.734], [9.481, 5.218, 11.311], [5.656, 4.01, 10.763], [1.025, 2.388, 5.595], [9.637, 4.157, 6.343], [4.038, 8.484, 5.804], [7.383, 0.137, 8.219], [5.687, 0.768, 6.41], [5.167, 7.693, 10.394], [4.464, 4.866, 11.456], [10.311, 6.016, 10.158], [10.448, 8.305, 8.885], [4.477, 0.958, 9.645], [8.192, 4.562, 10.585], [1.365, 6.654, 7.533], [8.922, 6.267, 7.964], [8.237, 7.618, 10.147], [2.378, 7.846, 9.8], [2.509, 8.99, 5.91], [9.303, 9.005, 12.118], [2.26, 10.498, 5.385], [9.952, 7.494, 17.26], [4.19, 7.248, 8.181], [8.236, 1.189, 9.087], [9.948, 6.637, 5.618], [6.011, 10.142, 7.552], [7.526, 5.428, 5.923], [3.829, 7.112, 9.701], [5.747, 3.474, 6.325], [5.937, 10.425, 13.715], [4.978, 2.168, 6.865], [8.944, 6.372, 12.356], [10.449, 4.28, 12.177], [4.911, 2.234, 8.508], [9.001, 5.64, 6.472], [6.901, 8.005, 12.417], [5.216, 6.1, 6.285], [1.629, 1.094, 7.809], [1.648, 1.37, 11.148], [0.963, 3.523, 7.972], [5.406, 7.579, 11.988], [9.464, 7.065, 9.234], [4.768, 10.305, 12.602], [2.492, 1.455, 13.937], [8.36, 7.769, 11.771], [3.621, 5.616, 10.271], [5.087, 6.054, 12.423], [1.726, 2.067, 12.616], [6.573, 4.87, 8.378], [2.074, 9.091, 7.463], [9.549, 0.884, 13.098], [2.986, 1.183, 10.238], [0.757, 0.011, 11.265], [3.342, 0.312, 13.165], [9.679, 0.035, 11.723], [6.244, 4.941, 6.771], [4.938, 7.596, 6.813], [1.471, 7.997, 8.458], [6.199, 8.6, 7.085], [1.042, 6.544, 5.934], [1.518, 5.007, 5.65], [0.704, 3.779, 6.37], [9.701, 9.011, 18.67], [5.799, 2.475, 18.008], [6.395, 6.584, 21.032], [9.895, 4.061, 20.843], [6.492, 4.17, 18.737], [8.145, 5.469, 21.325], [8.14, 9.348, 22.778], [10.341, 10.162, 17.116], [6.395, 4.06, 20.841], [8.209, 5.347, 19.179], [2.894, 6.584, 21.034], [5.107, 7.841, 15.519], [4.644, 5.47, 21.324], [1.143, 0.222, 21.31], [8.148, 6.909, 22.845], [8.27, 2.876, 18.335], [9.894, 1.341, 21.024], [4.42, 8.702, 12.547], [8.094, 10.464, 19.082], [7.757, 7.589, 15.411], [1.04, 3.946, 14.762], [4.642, 9.349, 22.782], [4.644, 6.908, 22.848], [1.19, 5.169, 19.142], [6.392, 9.312, 20.829], [4.642, 4.095, 22.794], [9.894, 6.587, 21.023], [4.642, 1.653, 22.839], [9.895, 9.315, 20.827], [6.395, 8.059, 22.415], [4.483, 6.614, 16.864], [6.166, 10.3, 16.935], [2.894, 9.31, 20.828], [4.624, 2.795, 16.298], [9.851, 4.133, 18.612], [1.2, 8.272, 18.725], [1.389, 1.002, 15.08], [1.143, 5.469, 21.323], [9.895, 8.057, 22.41], [1.145, 4.096, 22.795], [1.144, 1.653, 22.841], [9.522, 1.94, 15.991], [2.894, 8.058, 22.415], [2.893, 1.336, 21.023], [4.648, 7.963, 18.38], [2.759, 3.99, 18.636], [9.894, 2.803, 22.422], [6.394, 2.802, 22.421], [2.57, 6.897, 16.412], [1.397, 1.1, 17.366], [8.143, 4.095, 22.797], [3.797, 4.54, 16.835], [2.892, 4.06, 20.839], [4.605, 10.439, 19.262], [6.351, 5.532, 17.191], [4.642, 0.22, 21.309], [1.139, 6.908, 22.845], [6.394, 1.336, 21.026], [7.537, 1.49, 16.913], [1.173, 8.25, 16.475], [8.144, 1.653, 22.843], [2.978, 9.206, 18.786], [1.402, 0.272, 19.191], [4.569, 4.971, 19.216], [7.796, 8.013, 18.418], [1.143, 9.348, 22.781], [8.166, 6.585, 16.993], [8.144, 0.223, 21.309], [6.551, 2.548, 15.622], [2.516, 9.822, 16.943], [6.279, 9.388, 18.717], [2.894, 2.802, 22.419], [5.187, 0.499, 11.112], [0.852, 2.866, 18.197], [0.415, 8.848, 14.767], [9.469, 3.712, 14.844], [9.988, 0.096, 14.893], [1.713, 5.05, 13.149], [9.382, 4.877, 16.715], [6.544, 9.182, 15.166], [3.425, 4.033, 12.344], [3.558, 2.353, 14.723], [3.172, 2.155, 17.631]]}, "structure_after_r2SCAN": {"cell_angstrom": [10.5, 10.5, 28.0], "elements": "O O Si O Si O O O O O Si Si O O O O O O O Si O O Si O O O O O Si O O O O Si O Si O Si O O Si O O O Si O O O Si O Si Si Si Si Si O O O O O O O O O Si Si Si Si O Si O Si Hf O O O Hf Hf O O O O O O Hf Hf O O O O O O O O O O O O O O O Hf Hf O O Hf Hf O O Hf Hf O O O Hf O O Hf Hf Hf O Hf O O O O O Hf O O Hf Hf O Hf O O O O Hf Hf O O Hf Hf O O O Bi Sn Bi O Sn O O O", "tags": "00010011011110000011101100110101000001010110010010111111110011111000000011221221212122212111122122222211211112222122112211212112221121111212111211111111111", "positions_angstrom": [[3.497, 2.172, 6.25], [4.709, 10.22, 8.577], [0.591, 2.062, 8.612], [7.353, 2.502, 9.375], [2.102, 1.363, 6.26], [1.678, 7.81, 5.152], [0.751, 2.316, 10.178], [8.403, 10.887, 15.473], [9.574, 1.588, 8.268], [8.738, 0.511, 10.481], [6.936, 4.014, 9.732], [9.498, 5.239, 11.262], [5.7, 4.072, 10.793], [1.025, 2.388, 5.595], [9.637, 4.157, 6.343], [4.038, 8.484, 5.804], [7.383, 0.137, 8.219], [5.687, 0.768, 6.41], [5.132, 7.846, 10.413], [4.535, 4.975, 11.457], [10.34, 6.035, 10.126], [10.448, 8.305, 8.885], [4.501, 0.983, 9.606], [8.213, 4.591, 10.548], [1.365, 6.654, 7.533], [8.922, 6.267, 7.964], [8.26, 7.635, 10.146], [2.372, 7.873, 9.805], [2.509, 8.99, 5.91], [9.386, 9.038, 12.109], [2.26, 10.498, 5.385], [10.274, 8.08, 17.054], [4.19, 7.248, 8.181], [8.236, 1.189, 9.087], [9.948, 6.637, 5.618], [6.011, 10.142, 7.552], [7.526, 5.428, 5.923], [3.844, 7.193, 9.704], [5.747, 3.474, 6.325], [6.265, 10.702, 13.47], [4.978, 2.168, 6.865], [8.992, 6.398, 12.329], [10.499, 4.314, 12.104], [4.911, 2.234, 8.508], [9.001, 5.64, 6.472], [6.966, 8.082, 12.374], [5.216, 6.1, 6.285], [1.629, 1.094, 7.809], [1.696, 1.388, 11.102], [0.963, 3.523, 7.972], [5.451, 7.727, 11.993], [9.466, 7.076, 9.219], [4.964, 10.5, 12.545], [2.764, 1.786, 13.825], [8.422, 7.818, 11.764], [3.694, 5.687, 10.256], [5.127, 6.192, 12.407], [1.894, 2.171, 12.497], [6.573, 4.87, 8.378], [2.074, 9.091, 7.463], [9.627, 1.046, 12.946], [3.016, 1.163, 10.196], [0.832, 0.019, 11.239], [3.619, 0.562, 13.221], [9.747, 0.062, 11.675], [6.244, 4.941, 6.771], [4.938, 7.596, 6.813], [1.471, 7.997, 8.458], [6.199, 8.6, 7.085], [1.042, 6.544, 5.934], [1.518, 5.007, 5.65], [0.704, 3.779, 6.37], [10.004, 9.619, 18.423], [6.114, 3.054, 17.826], [6.706, 7.273, 20.759], [10.206, 4.75, 20.569], [6.847, 4.757, 18.48], [8.456, 6.158, 21.051], [8.452, 10.037, 22.505], [10.68, 10.738, 16.905], [6.706, 4.749, 20.567], [8.534, 6.005, 18.918], [3.206, 7.273, 20.761], [5.479, 8.322, 15.503], [4.955, 6.159, 21.051], [1.454, 0.91, 21.037], [8.459, 7.598, 22.571], [8.588, 3.519, 18.122], [10.205, 2.03, 20.751], [4.559, 8.906, 12.6], [8.365, 11.14, 18.76], [8.134, 8.122, 15.116], [1.171, 4.501, 14.59], [4.953, 10.038, 22.509], [4.956, 7.597, 22.574], [1.503, 5.806, 18.883], [6.703, 10.001, 20.556], [4.954, 4.784, 22.52], [10.206, 7.276, 20.749], [4.953, 2.342, 22.566], [10.206, 10.004, 20.554], [6.706, 8.748, 22.142], [4.825, 7.086, 16.83], [6.356, 10.905, 16.703], [3.206, 9.999, 20.555], [4.945, 3.276, 16.093], [10.187, 4.782, 18.366], [1.5, 8.909, 18.513], [1.607, 1.517, 14.958], [1.454, 6.158, 21.05], [10.206, 8.746, 22.136], [1.456, 4.784, 22.522], [1.455, 2.342, 22.568], [9.743, 2.468, 15.794], [3.206, 8.747, 22.142], [3.204, 2.025, 20.75], [4.979, 8.553, 18.267], [3.061, 4.601, 18.366], [10.205, 3.492, 22.149], [6.705, 3.491, 22.147], [2.922, 7.442, 16.403], [1.726, 1.713, 17.145], [8.454, 4.784, 22.524], [4.14, 5.046, 16.562], [3.204, 4.749, 20.566], [4.896, 11.077, 19.004], [6.721, 6.07, 16.93], [4.954, 0.909, 21.035], [1.45, 7.597, 22.571], [6.705, 2.025, 20.753], [7.851, 2.022, 16.788], [1.526, 8.799, 16.297], [8.455, 2.342, 22.57], [3.314, 9.791, 18.548], [1.698, 0.917, 18.955], [4.873, 5.701, 18.892], [8.087, 8.65, 18.134], [1.454, 10.037, 22.508], [8.493, 7.184, 16.752], [8.455, 0.912, 21.036], [6.871, 3.069, 15.439], [2.851, 10.413, 16.72], [6.547, 9.985, 18.47], [3.205, 3.491, 22.145], [5.288, 0.625, 11.027], [1.166, 3.517, 17.894], [0.752, 9.364, 14.588], [9.586, 4.247, 14.683], [10.248, 0.567, 14.771], [1.749, 5.372, 12.836], [9.685, 5.486, 16.484], [6.857, 9.667, 15.038], [3.451, 4.202, 12.341], [3.823, 2.722, 14.581], [3.493, 2.738, 17.479]]}, "run_times": ["melt and quench of 2 cells with the learned potential PET-MAD, 64 runs (155 atoms): 1,879 to 5,284 s each on 4 vCPUs (AMD EPYC, Intel Xeon).", "r²SCAN relaxation, 128 runs (155 atoms): 81 to 1,087 s each on 16 vCPUs (AMD EPYC, Intel Xeon).", "HSE06 single point, 4 runs (155 atoms): 502 to 830 s each on 16 vCPUs (AMD EPYC, Intel Xeon)."]}